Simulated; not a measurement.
{"material": "amorphous SiO₂/largely crystalline HfO₂ with an oxide layer of Ca, at 3.6×10¹⁴ cations/cm²", "family": "thinner and thicker dipole layers between amorphous silica and largely crystalline hafnia", "design": {"dopant": "Ca", "codopant": null, "share": 50, "cations": 4}, "added_cations_1e14_per_cm2": {"Ca": 3.63}, "method": "Learned potentials made this structure. NEP89 quenched the two films, and PET-MAD relaxed them, and then, with every mass set to 25 u, melted the middle of the stack at 5000 K, held it at 3200 K for 4.5 ps, cooled it to 1400 K in 9 ps and then to 100 K, and relaxed it. r²SCAN at 500 eV (PAW, Γ point, dipole correction) then relaxed it for up to 12 steps, towards 0.12 eV/Å. Atoms tagged 0 stayed where the potentials put them, and those tagged 2 moved as one body. The undoped stacks' and crystalline oxides' values were calculated beforehand in the DFT code, with the same PAW files. A threshold shift is the vacuum step of a blank, which is the same stack with a layer of HfO₂, less this stack's. The blank's layer has as many cations as this one. What HSE06 adds to the blank is taken from a blank with eight. No cell was tested for whether bonds still join the silica to the hafnia.", "check_against_measurements": "At this dose the method failed its check. With La, Al and Y, mean shifts from the blank were 0.165 V off, where predicting no shift gives 0.166, though the three came out in the measured order. From the stack with no layer, which wasn't the check's zero, they were 0.05 V off. The measured values were interpolated or scaled from other doses, and the other elements and quantities are unchecked at this one. No measured shift was compared for Ca.", "limits": "There is no silicon channel, gate metal or fixed charge, and the layer was put at the interface by hand. The potentials have no explicit long-range electrostatics. PET-MAD's energies favour large dipoles more than r²SCAN's do, so it probably exaggerates differences between layers. The slab's free faces can set its gap. The melt's height is fixed by an assumed volume for each oxide, which the added thickness mostly repeats.", "note": "This is one small glass. Its step scatters from glass to glass by 0.6 to 1.2 V, depending on the layer, so only the mean of many is a prediction. A state's shares are as the DFT code divides it among the atoms, and another division would give other shares.", "zero_of_the_shifts": "The blank only adds HfO₂ to HfO₂, which should shift nothing, yet its vacuum step lies 0.21 ± 0.05 V from that of the stack with no layer, for an unknown cause. So the zero of these shifts is unsure by about that much, and those from the blank were mostly more negative than the measured ones.", "threshold_shift_of_all_cells_V": {"mean": -0.455, "standard_error": 0.08, "cells": 128, "mean_from_the_stack_with_no_layer": -0.241}, "r2SCAN": {"vacuum_step_hafnia_less_silica_eV": -1.424, "slab_gap_eV": 3.675, "highest_filled_state_shares": {"Si": 0.01, "O": 0.94, "Hf": 0.05, "Ca": 0.01}, "lowest_empty_state_shares": {"Si": 0.0, "O": 0.39, "Hf": 0.61, "Ca": 0.0}, "threshold_shift_V": 0.089, "largest_force_left_eV_per_angstrom": 0.079, "dopants": {"Ca": {"effective_coordination_number": 4.94, "oxygen_bond_angstrom": 2.381, "share_of_its_oxygens_on_Si": 0.79, "share_of_its_oxygens_on_Hf": 0.63}}, "Si_O_Si_bridges": 40, "oxygens_on_one_Si": 19, "O_O_bonds": 0}, "structure_from_the_learned_potentials": {"cell_angstrom": [10.5, 10.5, 28.0], "elements": "Si O O Si Si O O O O Si O O O Si O Si O Si O O O O Si O Si Si Si Si O O Si O O O Si Si Si Si O O O O Si O O O Si O O O O O O O O Si O O O O O O O O O Si O Si O Si O Si O O O Hf O O Hf O Hf Hf Hf O O Hf Hf O Hf O O O Hf O Hf O O O O O Hf Hf O O Hf O Hf O O O O O O Hf Hf O O Hf O O O O O Hf O Hf O O O Hf O Hf O O O Hf Hf O O Hf O O O O O O Ca O Ca Ca Ca O", "tags": "01111010111010101101110001110011001101001000010100111111110111100010000121221121212121122221121111212221221111211112212212112222221221121211212111111111", "positions_angstrom": [[6.169, 8.598, 8.674], [0.118, 9.769, 11.957], [9.785, 3.126, 9.997], [9.51, 0.621, 11.757], [6.842, 2.361, 14.646], [3.147, 6.063, 6.915], [2.069, 4.574, 11.298], [7.966, 6.501, 6.172], [5.362, 8.27, 10.108], [9.396, 8.699, 12.302], [9.301, 3.279, 18.938], [3.481, 0.656, 8.335], [6.487, 5.647, 13.012], [1.668, 5.991, 7.605], [4.277, 9.297, 12.496], [1.436, 3.488, 6.306], [0.194, 7.654, 16.22], [8.45, 0.275, 16.066], [7.749, 8.847, 8.866], [1.405, 5.684, 13.694], [5.108, 0.993, 10.345], [9.765, 7.9, 13.667], [9.06, 3.06, 6.652], [9.16, 4.525, 7.296], [2.323, 1.757, 8.522], [9.836, 3.01, 11.633], [5.038, 5.384, 12.458], [1.354, 7.689, 10.167], [2.502, 4.258, 5.293], [5.231, 5.897, 5.515], [9.061, 8.044, 9.462], [8.597, 2.051, 12.152], [0.892, 1.212, 9.044], [1.892, 6.64, 9.085], [4.204, 8.19, 11.283], [2.343, 3.618, 17.387], [6.396, 6.218, 6.659], [0.053, 8.637, 14.976], [6.425, 4.864, 7.596], [9.197, 1.808, 7.685], [8.009, 3.418, 14.937], [5.918, 7.503, 7.515], [6.14, 3.351, 7.019], [2.119, 2.193, 6.97], [5.834, 2.175, 8.089], [2.935, 2.885, 9.544], [3.899, 4.96, 5.942], [2.667, 8.555, 10.663], [10.445, 3.09, 5.711], [4.702, 3.563, 6.27], [1.442, 9.417, 14.66], [3.212, 2.379, 12.148], [0.776, 6.83, 11.423], [10.141, 4.46, 12.24], [4.213, 6.732, 11.953], [3.285, 3.534, 10.999], [4.697, 4.328, 11.201], [9.175, 0.59, 10.122], [7.493, 2.953, 6.137], [4.131, 4.712, 13.714], [8.787, 7.821, 11.074], [0.142, 8.569, 9.5], [2.343, 4.098, 19.026], [9.209, 6.753, 8.503], [0.376, 6.528, 6.684], [5.028, 0.92, 8.753], [8.368, 10.013, 12.426], [9.854, 1.72, 9.167], [5.696, 10.062, 8.253], [9.309, 6.097, 7.054], [1.32, 4.409, 7.666], [1.005, 5.397, 12.182], [7.303, 10.193, 20.889], [5.624, 8.886, 15.14], [2.049, 2.458, 22.655], [5.553, 3.829, 21.18], [5.493, 2.717, 15.572], [5.966, 2.214, 13.283], [3.805, 6.413, 22.282], [5.198, 7.087, 18.302], [2.053, 3.828, 21.182], [4.014, 2.569, 14.026], [9.052, 9.08, 21.182], [3.891, 9.847, 16.866], [5.555, 5.268, 22.706], [7.134, 0.73, 18.908], [0.192, 6.314, 17.634], [7.301, 7.668, 20.698], [0.305, 6.414, 22.282], [0.3, 7.666, 20.698], [9.052, 7.709, 22.656], [7.3, 7.28, 16.886], [3.756, 0.508, 18.514], [5.554, 0.018, 22.705], [2.737, 5.433, 15.109], [9.542, 1.341, 16.689], [7.077, 4.62, 17.157], [7.248, 2.171, 17.507], [2.05, 7.708, 22.657], [2.576, 3.237, 15.272], [2.052, 9.078, 21.184], [7.304, 6.414, 22.282], [3.797, 7.666, 20.699], [5.623, 9.705, 18.993], [0.303, 1.165, 22.28], [0.303, 10.192, 20.892], [0.072, 1.523, 18.839], [5.527, 4.57, 19.166], [1.804, 0.407, 18.854], [9.421, 9.733, 15.344], [0.299, 2.416, 20.696], [3.87, 4.702, 17.096], [1.545, 5.005, 16.727], [8.856, 3.429, 16.954], [7.131, 6.086, 18.499], [9.053, 0.018, 22.706], [3.796, 2.416, 20.696], [3.73, 9.172, 14.787], [0.304, 4.944, 20.893], [2.053, 0.017, 22.706], [0.948, 2.656, 17.337], [5.55, 2.459, 22.651], [1.974, 6.848, 18.578], [3.629, 5.901, 18.862], [2.056, 5.266, 22.707], [3.803, 1.165, 22.28], [9.05, 2.459, 22.651], [3.803, 4.943, 20.892], [5.55, 7.709, 22.654], [9.053, 3.83, 21.18], [7.458, 10.065, 17.177], [7.304, 1.166, 22.279], [3.802, 10.192, 20.892], [9.082, 0.273, 19.219], [3.439, 2.25, 17.462], [5.552, 9.08, 21.181], [5.454, 3.253, 17.584], [7.298, 2.418, 20.695], [5.344, 1.716, 18.936], [5.88, 8.654, 17.08], [9.054, 5.268, 22.706], [9.552, 5.149, 16.369], [7.304, 4.945, 20.89], [3.335, 7.291, 15.254], [3.33, 0.692, 14.274], [7.466, 0.885, 14.94], [1.523, 1.149, 15.709], [9.071, 6.294, 18.824], [2.345, 0.254, 11.98], [6.228, 0.385, 12.037], [7.772, 5.785, 14.915], [0.377, 1.717, 11.958]]}, "structure_after_r2SCAN": {"cell_angstrom": [10.5, 10.5, 28.0], "elements": "Si O O Si Si O O O O Si O O O Si O Si O Si O O O O Si O Si Si Si Si O O Si O O O Si Si Si Si O O O O Si O O O Si O O O O O O O O Si O O O O O O O O O Si O Si O Si O Si O O O Hf O O Hf O Hf Hf Hf O O Hf Hf O Hf O O O Hf O Hf O O O O O Hf Hf O O Hf O Hf O O O O O O Hf Hf O O Hf O O O O O Hf O Hf O O O Hf O Hf O O O Hf Hf O O Hf O O O O O O Ca O Ca Ca Ca O", "tags": "01111010111010101101110001110011001101001000010100111111110111100010000121221121212121122221121111212221221111211112212212112222221221121211212111111111", "positions_angstrom": [[6.169, 8.598, 8.674], [-0.0, 9.812, 11.929], [9.784, 3.13, 9.978], [9.373, 0.654, 11.733], [6.669, 2.544, 14.384], [3.147, 6.063, 6.915], [1.894, 4.626, 11.185], [7.966, 6.501, 6.172], [5.32, 8.287, 10.086], [9.286, 8.732, 12.24], [9.135, 3.422, 18.66], [3.481, 0.656, 8.335], [6.313, 5.781, 12.879], [1.668, 5.991, 7.605], [4.137, 9.398, 12.39], [1.436, 3.488, 6.306], [-0.077, 7.913, 16.203], [8.278, 0.451, 15.766], [7.749, 8.847, 8.866], [1.253, 5.776, 13.584], [5.073, 0.995, 10.341], [9.593, 7.934, 13.623], [9.06, 3.06, 6.652], [9.16, 4.525, 7.296], [2.323, 1.757, 8.522], [9.705, 3.053, 11.612], [4.873, 5.49, 12.326], [1.308, 7.737, 10.094], [2.502, 4.258, 5.293], [5.231, 5.897, 5.515], [9.047, 8.049, 9.437], [8.437, 2.094, 12.053], [0.892, 1.212, 9.044], [1.892, 6.64, 9.085], [4.102, 8.277, 11.195], [2.182, 3.712, 17.061], [6.396, 6.218, 6.659], [-0.11, 8.759, 14.863], [6.425, 4.864, 7.596], [9.197, 1.808, 7.685], [7.834, 3.593, 14.68], [5.918, 7.503, 7.515], [6.14, 3.351, 7.019], [2.119, 2.193, 6.97], [5.834, 2.175, 8.089], [2.907, 2.955, 9.45], [3.899, 4.96, 5.942], [2.59, 8.658, 10.541], [10.445, 3.09, 5.711], [4.702, 3.563, 6.27], [1.306, 9.453, 14.511], [3.051, 2.477, 12.016], [0.688, 6.913, 11.348], [9.986, 4.529, 12.173], [4.017, 6.827, 11.871], [3.153, 3.641, 10.894], [4.547, 4.457, 11.061], [9.144, 0.6, 10.09], [7.493, 2.953, 6.137], [3.967, 4.798, 13.563], [8.739, 7.808, 11.032], [0.101, 8.619, 9.434], [2.17, 4.237, 18.725], [9.209, 6.753, 8.503], [0.376, 6.528, 6.684], [5.028, 0.92, 8.753], [8.233, 10.025, 12.337], [9.854, 1.72, 9.167], [5.696, 10.062, 8.253], [9.309, 6.097, 7.054], [1.32, 4.409, 7.666], [0.854, 5.463, 12.082], [7.131, 10.37, 20.59], [5.473, 9.069, 14.89], [1.877, 2.635, 22.355], [5.381, 4.006, 20.88], [5.341, 2.834, 15.355], [5.758, 2.395, 13.052], [3.633, 6.59, 21.983], [5.019, 7.215, 18.02], [1.881, 4.005, 20.882], [3.831, 2.671, 13.885], [8.88, 9.256, 20.882], [3.746, 9.967, 16.647], [5.384, 5.445, 22.406], [6.987, 0.857, 18.61], [0.018, 6.432, 17.469], [7.129, 7.844, 20.398], [0.133, 6.592, 21.983], [0.128, 7.844, 20.398], [8.881, 7.886, 22.356], [7.153, 7.427, 16.651], [3.594, 0.645, 18.276], [5.382, 0.195, 22.405], [2.63, 5.591, 14.955], [9.338, 1.538, 16.398], [6.902, 4.768, 16.896], [7.074, 2.31, 17.232], [1.878, 7.885, 22.358], [2.397, 3.347, 15.157], [1.88, 9.256, 20.884], [7.132, 6.591, 21.982], [3.626, 7.844, 20.399], [5.485, 9.833, 18.709], [0.131, 1.342, 21.98], [0.131, 10.369, 20.592], [-0.076, 1.654, 18.57], [5.356, 4.715, 18.891], [1.651, 0.532, 18.638], [9.348, 10.002, 15.033], [0.127, 2.593, 20.396], [3.734, 4.835, 16.81], [1.374, 5.152, 16.506], [8.665, 3.606, 16.701], [6.939, 6.219, 18.254], [8.881, 0.194, 22.406], [3.624, 2.593, 20.397], [3.542, 9.32, 14.64], [0.132, 5.12, 20.593], [1.882, 0.194, 22.406], [0.798, 2.739, 17.069], [5.378, 2.636, 22.351], [1.816, 7.02, 18.335], [3.443, 6.034, 18.568], [1.884, 5.443, 22.407], [3.631, 1.342, 21.981], [8.878, 2.636, 22.352], [3.631, 5.12, 20.592], [5.378, 7.886, 22.354], [8.881, 4.007, 20.88], [7.309, 10.21, 16.86], [7.132, 1.343, 21.979], [3.63, 10.369, 20.592], [8.929, 0.387, 18.909], [3.314, 2.386, 17.265], [5.38, 9.257, 20.882], [5.286, 3.369, 17.356], [7.126, 2.596, 20.395], [5.206, 1.834, 18.71], [5.727, 8.786, 16.822], [8.882, 5.445, 22.406], [9.403, 5.318, 16.131], [7.132, 5.122, 20.59], [3.222, 7.424, 15.129], [3.091, 0.816, 14.079], [7.296, 1.05, 14.628], [1.096, 1.326, 15.271], [8.873, 6.368, 18.614], [2.224, 0.34, 11.815], [6.093, 0.394, 12.099], [7.646, 5.979, 14.712], [0.222, 1.764, 12.054]]}, "run_times": ["melt and quench of 2 cells with the learned potential PET-MAD, 64 runs (152 atoms): 1,801 to 5,402 s each on 4 vCPUs (AMD EPYC, Intel Xeon).", "r²SCAN relaxation, 128 runs (152 atoms): 85 to 883 s each on 16 vCPUs (AMD EPYC, Intel Xeon).", "HSE06 single point, 4 runs (152 atoms): 352 to 643 s each on 16 vCPUs (AMD EPYC, Intel Xeon)."]}